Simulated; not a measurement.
{"formula": "V6AlAs", "space_group": "Pm-3", "property": "plasma frequency and Fermi velocity", "method": {"name": "r²SCAN", "program": "The DFT code and BoltzTraP2 26.3.1", "known_error": "In our tests on 28 metals, its plasma frequencies missed the measured ones by 13% in the median and were mostly too high, most of all in the magnets Fe and FeSn, at 1.7 and 2.6 times the measured."}, "notes": ["BoltzTraP2 interpolated the bands from 121 irreducible k-points. The sums over the Fermi surface are at 300 K, without spin–orbit coupling. The plasma frequency is Drude's, unscreened. All electrons are taken to have one mean free path λ, which isn't calculated. Correlations that make electrons heavier are left out.", "These are the figures of the magnetic order that is given, and can change much with that order."], "caution": "The crystal's structure or ground state is in some doubt; see the notes after the results.", "structure": {"cell": {"a": 4.746}, "sites": [["V", "6f", 0.2524, 0, 0.5], ["Al", "1a", 0, 0, 0], ["As", "1b", 0.5, 0.5, 0.5]], "relaxed_in": "r²SCAN", "starting_structure": "a calculated one, made by putting other elements into a structure from the Materials Project or the Crystallography Open Database and relaxing it with the learned potential PET-OMat"}, "values": {"plasma_frequency_eV": 3.13, "rms_fermi_velocity_1e5_m_per_s": 2.03, "resistivity_times_mean_free_path_1e-16_ohm_m2": 11.0, "spin_polarisation_of_current_percent": -29}, "ground_state": {"method": "r²SCAN", "program": "dft", "energy_above_hull_meV_per_atom": 50, "magnetic_order": "ferromagnetic", "kind_of_order_is_decided_in_this_method": false}, "notes_on_the_results": {"notes": ["The mean plasma frequency is 1.87 eV for the majority spin and 2.51 eV for the minority spin, which add in squares. In these sums the two spins have 0.34 and 0.87 states per eV and atom, with root-mean-square velocities of 2.28 and 1.93 × 10⁵ m/s. With one relaxation time, the current's spin polarisation is 29%, in favour of the minority spin.", "The remaining notes are on the crystal's structure and ground state.", "The magnetic order is undecided, since the lowest states are too close to rank with confidence. DFT often gives a metal weak moments that the real one lacks, so this one's may not be real."]}, "run_times": {"this_property": ["r²SCAN single point with band energies (8 atoms, 864 k-points, bands at 48 k-points, spin-polarised): 24 s on 4 vCPUs (AMD EPYC).", "r²SCAN single point with band energies, 2 runs (8 atoms, 864 k-points, spin-polarised): 11 s (bands at 121 k-points) and 16 s (bands at 320 k-points) on 16 vCPUs (AMD EPYC).", "BoltzTraP2, band interpolation and Boltzmann transport, 2 runs (8 atoms, 20 bands): 7 s (48 irreducible k-points) and 7 s (121 irreducible k-points) on 4 vCPUs (AMD EPYC).", "Together these used 9.7 vCPU-minutes."]}}